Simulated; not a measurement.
{"formula": "Zr5Sb3S", "space_group": "P6_3/mcm", "property": "lattice thermal conductivity", "of": {"temperature_K": 300}, "method": {"name": "the phonons' Boltzmann equation with three-phonon, four-phonon and isotope scattering but none by electrons, and wave-like tunnelling between branches, on forces from r²SCAN", "program": "The DFT code, phono3py 4.13 and FourPhonon 1.3, with our own scripts for the force constants", "known_error": "In our test on six metals, against the lattice's part in published calculations that have the electrons' scattering, three came within 15% and three were about 2 to 4 times too high, and four carbides and nitrides that we checked for their high values were 4 to 9 times too high."}, "notes": ["The crystal is taken as perfectly ordered, and any mixing of its elements on one kind of site, as in a solid solution, would usually lower the conductivity, and greatly if their masses differ widely.", "The conductivity is a mean over directions, for the perfect lattice as it is at 0 K, whether or not that survives to this temperature.", "The force constants were fitted to the forces in 52 randomly displaced supercells, without the long-range forces of Born charges, which need a gap.", "In r²SCAN the crystal has no gap, or one of under 0.1 eV. Heat that electrons carry, which is most of a good metal's, is left out, and so is their scattering of phonons. In our test, InAs, InSb and black phosphorus, whose calculated gaps are under 0.1 eV, came within 13% of their measured conductivities. Cu, TiC and θ-TaN came within 15% of the lattice's part in published calculations that have that scattering, but W was 4 times as high. Al was about 2 to 3.5 times as high as published even without it.", "The strongest bonds set the cubic forces' share, which says little of a loosely held atom.", "The carriers' medians are weighted by the heat that each mode carries, and that of the free path needn't be the product of the other two. These medians follow whichever modes still carry the heat, so more scattering can raise them.", "Branches are counted from the lowest at each wavevector.", "The phonons' mesh has 441 wavevectors, and a listed mode's share of the heat is that of all its equivalent wavevectors together. The modes nearest Γ also stand for the longer waves that the mesh misses, so their shares, and those of the lowest frequencies, depend on the mesh.", "Tunnelling between branches is in the conductivity, and is left out of the shares of the heat and of the medians. Tunnelling isn't calculated again for any figure in grains, with one isotope or without four-phonon scattering.", "The grains' walls are taken to scatter every phonon.", "The heat capacity and the diffusivity too are the vibrations' alone.", "The supercells' electrons are smeared by 0.2 eV, which weakens any anomaly that comes from the Fermi surface.", "Wavevectors q are in the reciprocal axes of the conventional cell.", "The values leave out spin–orbit coupling."], "values": {"conductivity_W_per_m_K": 3.6, "conductivity_by_axis_W_per_m_K": {"a": 3.5, "b": 3.5, "c": 3.9}, "isotopically_pure_conductivity_W_per_m_K": 3.8, "conductivity_in_100_nm_grains_W_per_m_K": 2.9, "lattice_thermal_diffusivity_mm2_per_s": 1.9, "isochoric_heat_capacity_MJ_per_m3_K": 1.87, "heat_carriers": {"median_free_path_nm": 15, "median_speed_km_per_s": 2.2, "median_lifetime_ps": 7.3, "percent_of_heat_capacity_that_carries_half_the_heat": 2.5}, "frequency_below_which_heat_is_carried_cm-1": {"50%": 67, "90%": 163}, "percent_of_heat_by_frequency_cm-1": {"0 to 20": 6, "20 to 40": 19, "40 to 60": 19, "60 to 80": 16, "80 to 100": 10, "100 to 120": 7, "120 to 140": 8, "140 to 160": 6, "160 to 180": 5, "180 to 200": 2, "over 200": 4}, "percent_of_heat_by_branch": {"1": 14, "2": 20, "3": 19, "4": 4, "5": 2, "6": 2, "7 to 54": 39}, "modes_that_carry_the_most_heat": [{"branch": 3, "at": "q = (1/7, 0, 0)", "equivalent_wavevectors": 6, "frequency_cm-1": 35, "speed_km_per_s": 5.3, "lifetime_ps": 30, "percent_of_heat": 6.7}, {"branch": 3, "at": "q = (1/7, 0, 1/9)", "equivalent_wavevectors": 12, "frequency_cm-1": 44, "speed_km_per_s": 4.8, "lifetime_ps": 16, "percent_of_heat": 5.0}, {"branch": 2, "at": "q = (1/7, 0, 0)", "equivalent_wavevectors": 6, "frequency_cm-1": 19, "speed_km_per_s": 3.0, "lifetime_ps": 43, "percent_of_heat": 3.0}, {"branch": 2, "at": "q = (1/7, 0, 1/9)", "equivalent_wavevectors": 12, "frequency_cm-1": 25, "speed_km_per_s": 2.8, "lifetime_ps": 19, "percent_of_heat": 2.0}, {"branch": 1, "at": "q = (1/7, 0, 1/9)", "equivalent_wavevectors": 12, "frequency_cm-1": 24, "speed_km_per_s": 2.6, "lifetime_ps": 20, "percent_of_heat": 1.9}, {"branch": 3, "at": "q = (0, 0, 1/9)", "equivalent_wavevectors": 2, "frequency_cm-1": 28, "speed_km_per_s": 4.5, "lifetime_ps": 30, "percent_of_heat": 1.7}, {"branch": 4, "at": "q = (2/7, 0, 0)", "equivalent_wavevectors": 6, "frequency_cm-1": 67, "speed_km_per_s": 4.6, "lifetime_ps": 14, "percent_of_heat": 1.6}, {"branch": 3, "at": "q = (1/7, 0, 2/9)", "equivalent_wavevectors": 12, "frequency_cm-1": 63, "speed_km_per_s": 4.0, "lifetime_ps": 8.6, "percent_of_heat": 1.6}], "heat_capacity_weighted_anharmonic_linewidth_percent_of_frequency": 1.2, "cubic_forces_at_classical_thermal_displacements_percent_of_harmonic": 15, "four_phonon_percent_of_heat_carrying_phonons_scattering": 11, "tunnelling_percent_of_conductivity": 7}, "structure": {"cell": {"a": 8.463, "c": 6.09}, "sites": [["Zr", "4d", "1/3", "2/3", 0], ["Zr", "6g", 0.2506, 0, 0.25], ["Sb", "6g", 0.6022, 0, 0.25], ["S", "2b", 0, 0, 0]], "relaxed_in": "r²SCAN", "starting_structure": "a calculated one from the Materials Project"}, "ground_state": {"method": "r²SCAN", "program": "dft", "energy_above_hull_meV_per_atom": 0, "magnetic_order": "none"}, "notes_on_the_results": {"notes": ["The conductivity would be 14% higher without four-phonon scattering, and 1% lower in the relaxation-time approximation.", "Our own correction for the longest sound waves, which phono3py's mesh samples poorly, gives 9% of the conductivity.", "A separate calculation of its harmonic spectrum, by frozen waves, found no imaginary mode at its own wavevectors."]}, "run_times": {"this_property": ["Drawing of randomly displaced supercells: 2 s on 4 vCPUs (AMD EPYC).", "r²SCAN single point, 56 runs: from 48 s (54 atoms, 18 k-points) to 16 min (90 atoms, 32 k-points) on 16 vCPUs, summing to 3.5 h.", "phono3py and FourPhonon, phonon Boltzmann transport with three-phonon scattering and randomly sampled four-phonon processes, after a fit of force constants to given forces (18 atoms, 441 three-phonon q-points): 3.1 min on 16 vCPUs (AMD EPYC).", "Together these used 56 vCPU-hours."]}}